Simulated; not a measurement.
{"material": "BaGeO₃/NaTa₀.₇₅Nb₀.₂₅O₃ on SrTiO₃(001)", "family": "junctions of perovskite oxides", "design": {"substrate": "SrTiO3", "face": "001", "first": "BaGeO3", "second": "NaTa0.75Nb0.25O3"}, "method": "PAW at 520 eV. Each layer is relaxed in r²SCAN as a strained bulk crystal. Its band edges are those of a dielectric-dependent hybrid, which is PBE0 with its share of exact exchange set once to the inverse of the layer's electronic permittivity in r²SCAN. r²SCAN adds the shifts from a finer k-mesh and from spin–orbit coupling. The potentials at the atoms of an r²SCAN superlattice line up the two layers, whose middles are held while the interfaces relax, and the barriers are the mean of its two interfaces'.", "check_against_measurements": {"summary": "The barrier for holes was compared with five measured junctions (Schafranek et al., 2011; Treske et al., 2015; Baniecki et al., 2017; Kim et al., 2019; Hoffmann et al., 2026), which are too few for a verdict. Two of the five are photoemission values that their authors think 0.3 and 0.4 eV too small, and two more junctions were left out since laboratories disagree. Its mean error was 0.58 eV in a value, more than the measured values' mean size of 0.34 eV, and 0.43 eV in a change between two junctions, which beats predicting no change (0.73 eV) only through one of the five. Two barriers calculated as 1.1 eV were measured as 0.16 and 0.30 eV, and one calculated as −0.54 eV as 0.15 eV. HSE06, which hadn't been chosen beforehand, did better on the same five, with 0.37 eV in a value and 0.16 eV in a change. The barrier for electrons did worse than predicting no change, with a mean error of 1.2 eV on six junctions, whose values were derived from valence offsets and gaps, or from tunnelling fits that their authors call underestimates (Kim et al., 2017 and 2019; Cho et al., 2021). Alloys and the gaps are unchecked.", "properties": {"barrier for holes": {"bar": "missed, with too few cases, an error in a change of 0.43 eV, against a bar of 0.35 and 0.73 for predicting no change, and an error in a value of 0.58 eV, against a bar of 0.17", "least_change_taken_as_resolved": "0.75 eV"}}, "failed": {"barrier for electrons": "an error in a change of 0.83 eV, against a bar of 0.13 and 0.27 for predicting no change"}}, "no_result": "A layer has next to no gap in r²SCAN, so it has no permittivity to set the hybrid by.", "run_times": ["r²SCAN relaxation of a strained layer in the DFT code, 4 runs (20 atoms): 38 to 152 s each on 16 vCPUs (AMD EPYC, Intel Xeon).", "r²SCAN bands and permittivity of a strained layer in the DFT code, with no result: 12 s on 16 vCPUs (Intel Xeon).", "r²SCAN bands and permittivity of a strained layer in the DFT code (20 atoms): 79 s on 16 vCPUs (AMD EPYC).", "r²SCAN relaxation of the superlattice (120 atoms): 438 s on 16 vCPUs (Intel Xeon)."]}